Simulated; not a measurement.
{"formula": "C13H21NO2", "space_group": "P-1", "property": "effective masses", "method": {"name": "r²SCAN+rVV10 without spin–orbit coupling or phonons, as the bare bands' conductivity masses, averaged over each edge's carriers at 300 K", "program": "The DFT code and BoltzTraP2 26.3.1"}, "notes": ["A carrier's mass is the harmonic mean over directions.", "The distance to the next band is the least at one k-point, among the states within 0.1 eV of the edge.", "A density-of-states mass gives the effective density of states at 300 K, and can lie under the conductivity mass where a band isn't parabolic.", "Values are capped at 50 mₑ. A heavier mass is only rough, and the interpolation's noise can make it far too light.", "Coordinates of k are in the reciprocal axes of the conventional cell.", "The remaining notes are on the crystal's structure and ground state.", "In a crystal of molecules, the gap in r²SCAN+rVV10 was typically 35 to 45% narrower than by G₀W₀ in our tests."], "caution": "Some of these results are doubtful; see the notes after them.", "structure": {"cell": {"a": 5.686, "b": 7.427, "c": 14.694, "alpha": 96.86, "beta": 90.53, "gamma": 103.53}, "sites": [["C", "2i", 0.0028, 0.4519, 0.1411], ["C", "2i", 0.0581, 0.9848, 0.6318], ["C", "2i", 0.0522, 0.5331, 0.7571], ["C", "2i", 0.0752, 0.0106, 0.187], ["C", "2i", 0.1258, 0.5877, 0.404], ["C", "2i", 0.1584, 0.0814, 0.7936], ["C", "2i", 0.1648, 0.5833, 0.3016], ["C", "2i", 0.2069, 0.666, 0.9198], ["C", "2i", 0.2231, 0.0768, 0.702], ["C", "2i", 0.1754, 0.1059, 0.3481], ["C", "2i", 0.241, 0.1043, 0.2572], ["C", "2i", 0.3449, 0.1893, 0.8657], ["C", "2i", 0.3469, 0.697, 0.4626], ["H", "2i", 0.0299, 0.3527, 0.5789], ["H", "2i", 0.1133, 0.9826, 0.5613], ["H", "2i", 0.0461, 0.5916, 0.1189], ["H", "2i", 0.077, 0.4442, 0.4206], ["H", "2i", 0.1027, 0.6733, 0.7361], ["H", "2i", 0.132, 0.01, 0.1169], ["H", "2i", 0.1136, 0.1984, 0.9778], ["H", "2i", 0.1634, 0.3966, 0.1296], ["H", "2i", 0.2086, 0.4721, 0.7455], ["H", "2i", 0.206, 0.726, 0.2834], ["H", "2i", 0.2501, 0.02, 0.9689], ["H", "2i", 0.316, 0.6922, 0.5357], ["H", "2i", 0.3237, 0.5269, 0.2849], ["H", "2i", 0.304, 0.1789, 0.4028], ["H", "2i", 0.4048, 0.1464, 0.6859], ["H", "2i", 0.3795, 0.3393, 0.8614], ["H", "2i", 0.3931, 0.8439, 0.4511], ["H", "2i", 0.4091, 0.2379, 1.0097], ["H", "2i", 0.4204, 0.1774, 0.24], ["H", "2i", 0.5047, 0.6399, 0.4461], ["H", "2i", 0.5169, 0.1495, 0.8553], ["O", "2i", 0.1649, 0.7817, 0.9854], ["O", "2i", 0.416, 0.645, 0.9037], ["N", "2i", 0.2747, 0.1597, 0.9603]], "relaxed_in": "r²SCAN+rVV10", "starting_structure": "a measured one from the Crystallography Open Database"}, "values": {"electron_mass_mₑ": 3.6, "electron_masses_by_direction_mₑ": {"along a": 1.3, "at 8° from the normal to the ab plane": 27, "at 16° from the normal to the ac plane": 37}, "electron_density_of_states_mass_mₑ": 5.2, "effective_density_of_conduction_states_at_300_K_per_cm3": 3e+20, "conduction_bottom_at": "zone-boundary point k = (0.5, −0.5, 0)", "distance_to_the_next_conduction_band_eV": 0.01, "hole_mass_mₑ": 9.9, "hole_masses_by_direction_mₑ": {"at 6° from a": 3.8, "at 7° from b": 26, "normal to the ab plane": "over 50"}, "hole_density_of_states_mass_mₑ": 7.7, "effective_density_of_valence_states_at_300_K_per_cm3": 5.4e+20, "valence_top_at": "zone-boundary point k = (0.5, 0, 0)", "distance_to_the_next_valence_band_eV": 0.03}, "ground_state": {"method": "r²SCAN+rVV10", "program": "dft", "energy_above_hull_meV_per_atom": 86, "magnetic_order": "none"}, "notes_on_the_results": {"notes": ["Holes, whose edge lies at the zone-boundary point k = (0.5, 0, 0): 3.80 mₑ at 6° from a, 26.3 at 7° from b and 1100 normal to the ab plane, with a harmonic mean of 9.94. Their density-of-states mass, with all bands and valleys, is 7.74 mₑ. At the edge's own wavevector, the next band lies 0.13 eV lower. Among the states within 0.1 eV of the edge, that vertical distance falls to about 0.03 eV.", "HSE06 puts the valence top at zone-boundary point k = (0.5, −0.5, 0), so the holes' masses may differ from these.", "The remaining notes are on the crystal's structure and ground state.", "Its volume ends 7% smaller than in the measured structure from which it began. The calculation leaves out thermal and zero-point expansion."], "on_the_method": {"known_error": "We have no test on crystals of molecules or on bands as narrow as its electrons' and holes', whose masses depend strongly on the functional, and whose real carriers often hop as small polarons."}}, "run_times": {"this_property": ["r²SCAN+rVV10 single point with band energies, 5 runs (74 atoms, 18 k-points): from 18 s (bands at 51 k-points) to 56 s (bands at 235 k-points) on 16 vCPUs, summing to 3.5 min.", "BoltzTraP2, band interpolation and Boltzmann transport (74 atoms, 10 bands, 423 irreducible k-points): 5 s on 4 vCPUs (Intel Xeon).", "Together these used 56 vCPU-minutes."]}}